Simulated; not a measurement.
{"formula": "ThOSe", "space_group": "P4/nmm", "property": "relaxed structure and ground state", "method": {"name": "r²SCAN+D4", "program": "dft", "in_general": "The crystal is relaxed with density functional theory in a plane-wave PAW code, using r²SCAN+D4, with spin. That is r²SCAN, a meta-GGA functional, with the D4 correction for dispersion forces. DFT starts from a learned potential's guess (PET-MAD or PET-OMat) where that lies near the starting structure, and from the starting structure too where the guess goes far. A few collinear magnetic orders are tried wherever a moment survives, and the relaxation keeps the starting symmetry unless such an order lowers it. All this is at 0 K, for perfectly ordered crystals, without zero-point energy, spin–orbit coupling or a Hubbard U. D4 adds an attraction between pairs of atoms, whose strength goes by their elements, their numbers of neighbours and their estimated charges, and a term for triples. For many elements the pairs' strength can change abruptly with the number of neighbours, which put steps of up to 40 meV per atom in the energies of their measured crystals as we scaled the cells. Such steps turned up with Be, Na, Mg, K, Ca, Cr, Mn, Fe, Co, Ni, Rb, Sr, Tc, Ru, Pd, In, Sn, Cs, Ba, Eu, Re, Os, Tl and Pb, though seldom with some of them. Smaller ones, of up to about 7 meV per atom, also turned up with some of the other elements, most often Mo and W."}, "notes": ["Thorium has no stable isotope, so this crystal is radioactive."], "values": {"volume_Å3_per_atom": 19.05, "density_g_per_cm3": 9.5, "formation_energy_eV_per_atom": -3.267, "band_gap_eV": 1.2, "least_direct_gap_eV": 1.2, "magnetic_order": "none"}, "structure": {"origin_choice": 2, "cell": {"a": 4.03, "c": 7.039}, "sites": [["Th", "2c", 0.25, 0.25, 0.1882], ["O", "2a", 0.75, 0.25, 0], ["Se", "2c", 0.25, 0.25, 0.638]], "relaxed_in": "r²SCAN+D4", "starting_structure": "a measured one from the Crystallography Open Database", "before_relaxation": {"space_group": "P4/nmm", "origin_choice": 2, "cell": {"a": 4.018, "c": 7.02}, "sites": [["Th", "2c", 0.25, 0.25, 0.1896], ["O", "2a", 0.75, 0.25, 0], ["Se", "2c", 0.25, 0.25, 0.6367]]}}, "measured": ["Measured at 100 K: a = 4.018 Å and c = 7.020 Å (Koscielski et al., Inorganic Chemistry, 2012; COD 4329800). The relaxed volume is 0.9% larger. In the measured cell, the relaxed fractional coordinates put every atom within 0.01 Å of its measured place."], "notes_on_the_results": {"notes": ["Relaxed ThOSe: space group P4/nmm, 6 atoms in the primitive cell, 19.05 Å³ per atom, 9.50 g/cm³", "Neighbours: Th has 4 O at 2.41 Å and 5 Se (4 at 3.10 and 1 at 3.17 Å) [1 more Se at 3.87 Å]. O has 4 Th at 2.41 Å. Se has 5 Th (4 at 3.10 and 1 at 3.17 Å). The shortest Th–Th distance is 3.89 Å.", "Formation energy: −3.267 eV per atom, from fcc Th (space group Fm-3m), O₂ molecules and trigonal Se (space group P3_121).", "Magnetism: no moments survive from a start with parallel spins.", "Band gap (r²SCAN+D4): 1.20 eV, direct, at Γ."]}, "run_times": {"this_calculation": ["r²SCAN+D4 single point, 2 runs (6 atoms): 5 s (72 k-points, spin-polarised) and 8 s (384 k-points) on 4 vCPUs.", "r²SCAN+D4 relaxation (6 atoms, 72 k-points, 7 steps): 7 s on 4 vCPUs (AMD EPYC).", "r²SCAN+D4 single point with band energies, 2 runs (6 atoms, 72 k-points): 5 s (bands at 3 k-points) and 6 s (bands at 63 k-points) on 4 vCPUs (AMD EPYC).", "Together these used 2.1 vCPU-minutes."]}}